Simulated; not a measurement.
{"molecule": "V(NMe2)2", "what": "How bis(dimethylamido)vanadium ionises, takes up an electron and breaks into ions, in the gas", "formula": "C4H12N2V", "ligands": {"NMe2": "dimethylamido"}, "about": "Each species is calculated as one molecule in vacuum, in its lowest form found. Molecules are chosen to fill series, and some have never been made.", "series": ["The ions of M(NMe2)2, in the gas", "The ions of VX2, in the gas", "The ions of V(NMe2)ₙ, in the gas", "Ions by the loss of NMe2 from M(NMe2)2, in the gas", "Ions by the loss of X from VX2, in the gas", "Ions by the loss of NMe2 from V(NMe2)ₙ, in the gas"], "method": {"program": "PySCF 2.15.1, with density fitting. Our own code converges most of its orbitals, by direct minimisation, moves the atoms, and does some of its sums in a faster order.", "structures": "Relaxed in ωB97X-D3(BJ) and def2-TZVP (def2-SVP on C and H past 12 atoms), with core potentials beyond Kr, and with diffuse s and p functions for an anion. Differences of its forces gave the harmonic vibrations. Hirshfeld's charges and spins rest on spherical, spin-restricted Hartree–Fock atoms in their ground configurations, with fractional fillings.", "search": "A neutral's shapes, conformers and spins were searched with the learned potential OrbMol-v2, and then with DFT. Each ion was relaxed in its likely spins, first in def2-SVP, from the neutral's structure, from forms that the potential proposed and, with up to 8 atoms, from stretched and bent ones. NMe2⁺ also started with a hydrogen moved on to the radical's N, O or S. An ion is given in the lowest form that any start reached, even if its bonds changed. Other isomers weren't searched for, and may lie lower. For V(NMe2)⁺, a low form with other bonds that the search had passed over was then tried in ωB97M-V. Whatever its spin, such a further form is given only if, with the shared terms, it's over 0.05 eV below the first in ωB97M-V, and below it in another functional too.", "energies": "Differences of single points on those structures, with all electrons and scalar relativity (X2C), in x2c-TZVPPall with diffuse s, p and d functions (on H, x2c-TZVPall with a diffuse s). Each electronic state is the lowest found in ωB97X-D3(BJ), and the other methods start from it. Open shells are unrestricted, and so is a singlet where that was found to lower it. The main method is ωB97M-V, whose VV10 term is added after convergence, and B2GP-PLYP is a double hybrid. Each species has the spin that is lowest in ωB97M-V, unless all three other functionals put another lower. PBE0, and r²SCAN more so, tend to spread a hole or an extra electron too widely, which makes such ions too stable. An anion counts only if it holds its electron, in ωB97M-V and at its own structure, since the energy of one that doesn't depends on the basis.", "CCSD(T)": "On BHandHLYP's determinant of the same state, in x2c-QZVPPall with diffuse s to f functions (on H, x2c-TZVPPall with diffuse s and p). The empty orbitals are cut to the natural ones with fillings over about 10⁻⁴, and MP2 adds the rest. The valence is correlated, with the outer core of groups 1 to 12 and the filled d shell of groups 13 and 14. It isn't extrapolated to a complete basis.", "shared_terms": "Every method's value includes the same spin–orbit shift, from two-component X2C with Boettger's screening, in a split-valence basis, with 30% exact and 70% non-collinear Slater exchange, whose spin part is scaled where a transition metal's spin would otherwise change. In tests that scaling itself lowered a state by up to 0.14 eV (2% of an ionisation energy), and which states had it isn't recorded. The shift can also miss much of a degenerate level's lowering, which matters most in small radicals of heavy metals. Adiabatic values and thresholds are for 0 K, with the same unscaled zero-point energies. Vertical ones have none. An affinity is positive where the anion lies below the neutral.", "neutrals_whose_search_was_refined_in_PBE0-D3(BJ)_in_dft": ["NMe2"]}, "checks_against_measurements": ["On 24 measured vertical ionisation energies of transition metals' compounds (d⁰ and d¹⁰ halides and oxides, metallocenes and two carbonyls), ωB97M-V is off by a mean of 0.22 eV (2.3%), which passes the limit of 5% that was set beforehand, as do its trends. It had no case like this one, so this counts as unchecked.", "On 23 measured adiabatic ionisation energies of transition metals' compounds (small oxides, carbonyls, Cp compounds and three monofluorides), ωB97M-V is off by a mean of 0.22 eV (2.9%), which passes the limit of 5% that was set beforehand, as do its trends. It had no case like this one, so this counts as unchecked.", "On 36 measured adiabatic electron affinities of transition metals' compounds (mostly oxides and carbonyls, with only two halides), ωB97M-V is off by a mean of 0.20 eV (9.8%), which passes the limit of 12% that was set beforehand, as do its trends. It had no case like this one, so this counts as unchecked.", "On 14 measured vertical detachment energies (two thirds of them of metal halides' closed-shell anions), ωB97M-V is off by a mean of 0.13 eV (2.7%), but that is too few to judge. It gave no value for 1 more. Its mean signed error is -2.0%, and its largest is 0.22 eV. Its differences between related molecules are 17% off, and 5 of the 5 that are clearly not zero have the right sign. The other methods' mean errors are PBE0-D3(BJ) 11.1% on 14, r²SCAN-D4 15.0% on 14, B2GP-PLYP-D3(BJ) 5.4% on 14, CCSD(T) 1.2% on 14.", "On 16 measured thresholds of dissociative ionisation (of halomethanes, three hydrides and three carbonyls), ωB97M-V is off by a mean of 0.25 eV (2.1%), which passes the limit of 3% that was set beforehand, as do its trends. It had no case like this one, so this counts as unchecked.", "Vertical affinities and the other thresholds have no check of their own."], "check_of_the_search": "120 of these molecules, of up to 25 atoms, were drawn at random and calculated again from other starts, with twice the search. Of 63 main-group ones, 59 kept their ionisation energies and adiabatic affinity within 0.05 eV (about 0.5% of an ionisation energy), and in 1 a value changed by over 0.2 eV or only one search found the ion. Of 57 with a transition metal, 54 kept their ionisation energies and adiabatic affinity within 0.05 eV (about 0.5% of an ionisation energy), and in none a value changed by over 0.2 eV or only one search found the ion.", "check_in_a_second_code": "Psi4 1.11 repeated ωB97M-V's single points for 56 small molecules drawn at random, from its own first guess and with no search for the electronic state. Of 99 adiabatic ionisation energies and affinities, 88 agree within 0.02 eV (about 0.2% of an ionisation energy, or 1% of an affinity), and 9 differ by over 0.1 eV. In 8 of those Psi4's total energies are the higher, as they would be if it stopped in a higher state. The median difference is 0.3 meV. ", "doubts": ["Some of these results are doubtful; see the notes after them."], "ionisation": {"vertical_ionisation_energy": {"eV": {"ωB97M-V": 6.47, "PBE0-D3(BJ)": 6.41, "r²SCAN-D4": 6.32, "B2GP-PLYP-D3(BJ)": 6.39, "CCSD(T)": 6.47}, "agreement": "They agree on its sign, and span 0.15 eV (2% of ωB97M-V's).", "of_which_eV": {"spin–orbit": 0.0}}, "adiabatic_ionisation_energy": {"eV": {"ωB97M-V": 6.09, "PBE0-D3(BJ)": 6.0, "r²SCAN-D4": 5.8, "B2GP-PLYP-D3(BJ)": 5.88, "CCSD(T)": 5.92}, "agreement": "They agree on its sign, and span 0.29 eV (5% of ωB97M-V's).", "of_which_eV": {"zero-point": 0.05, "spin–orbit": 0.0}}, "the_ion's_relaxation_from_the_neutral's_structure_in_ωB97M-V_eV": -0.43, "the_orbital_that_is_emptied_in_ωB97M-V": {"percent_on": {"V 3d": 64, "V 4s": 30}, "rms_radius_Å": 1.4, "without_that_electron_it_is_a": "triplet"}}, "attachment": {"vertical_electron_affinity": {"eV": {"ωB97M-V": 0.14, "PBE0-D3(BJ)": 0.05, "r²SCAN-D4": 0.03, "B2GP-PLYP-D3(BJ)": -0.04, "CCSD(T)": 0.12}, "agreement": "They leave its sign open, as one is within 0.05 eV of zero, and span 0.18 eV (129% of ωB97M-V's).", "of_which_eV": {"spin–orbit": 0.0}}, "adiabatic_electron_affinity": {"eV": {"ωB97M-V": 0.32, "PBE0-D3(BJ)": 0.38, "r²SCAN-D4": 0.3, "B2GP-PLYP-D3(BJ)": 0.28, "CCSD(T)": 0.3}, "agreement": "They agree on its sign, and span 0.10 eV (31% of ωB97M-V's).", "of_which_eV": {"zero-point": 0.07, "spin–orbit": 0.0}}, "anion's_vertical_detachment_energy": {"eV": {"ωB97M-V": 0.72, "PBE0-D3(BJ)": 0.89, "r²SCAN-D4": 0.8, "B2GP-PLYP-D3(BJ)": 0.77, "CCSD(T)": 0.88}, "agreement": "They agree on its sign, and span 0.17 eV (24% of ωB97M-V's).", "of_which_eV": {"spin–orbit": 0.0}}, "the_ion's_relaxation_from_the_neutral's_structure_in_ωB97M-V_eV": -0.11, "the_extra_electron's_orbital_in_the_relaxed_anion_in_ωB97M-V": {"percent_on": {"V 3d": 66, "V 4s": 27, "beyond the free atoms' filled and partly filled shells": 4}, "rms_radius_Å": 1.7, "without_that_electron_it_is_a": "quartet"}}, "breaking": {"a_threshold_is": "The least energy that an electron has to bring, for two parts at rest in their lowest forms. An ion can appear later than that, since no barrier or rate of breaking is calculated, and attachment happens only at the molecule's resonances, which aren't calculated either. A negative threshold means that the step gives out energy. To break a bond into neutrals or an ion pair, an electron usually has to excite the molecule first, which can take several eV more than the energy given. Only the breaks that are listed were calculated, and another, such as one within a ligand or the loss of H2 or HX, may need less.", "breaks": [{"parts": [{"species": "V(NMe2)", "name": "(dimethylamido)vanadium", "spins": {"V(NMe2)": "quintet", "V(NMe2)⁺": "quartet", "V(NMe2)⁻": "quartet"}, "in_ωB97M-V_eV": {"adiabatic ionisation energy": 6.08, "adiabatic electron affinity": 0.66}}, {"species": "NMe2", "name": "dimethylaminyl radical", "spins": {"NMe2": "doublet", "NMe2⁺": "singlet", "NMe2⁻": "singlet"}, "in_ωB97M-V_eV": {"adiabatic ionisation energy, to NMe2⁺ (rearranged)": 5.76, "adiabatic electron affinity": 0.47}, "notes": ["NMe2⁺ has 1 stretched or broken C–H bond (1.97 Å) and 1 new N–H contact at a bonding distance (1.02 Å).", "In the search's def2-SVP, the lowest form with the neutral's bonds is a triplet 3.2 eV higher, which may not be a minimum."]}], "thresholds": [{"bond dissociation energy at 0 K": "V(NMe2)2 → V(NMe2) + NMe2", "eV": {"ωB97M-V": 3.16, "PBE0-D3(BJ)": 3.07, "r²SCAN-D4": 3.12, "B2GP-PLYP-D3(BJ)": 3.28, "CCSD(T)": 3.5}, "agreement": "They agree on its sign, and span 0.43 eV (14% of ωB97M-V's).", "of_which_eV": {"zero-point": -0.09, "spin–orbit": 0.0}}, {"dissociative ionisation": "e⁻ + V(NMe2)2 → V(NMe2)⁺ + NMe2 + 2 e⁻", "eV": {"ωB97M-V": 9.24, "PBE0-D3(BJ)": 9.24, "r²SCAN-D4": 9.3, "B2GP-PLYP-D3(BJ)": 9.33, "CCSD(T)": 9.62}, "agreement": "They agree on its sign, and span 0.38 eV (4% of ωB97M-V's).", "of_which_eV": {"zero-point": -0.08, "spin–orbit": 0.0}, "dissociation_energy_of_V(NMe2)2⁺_into_these_in_ωB97M-V_eV": 3.15}, {"dissociative ionisation": "e⁻ + V(NMe2)2 → V(NMe2) + NMe2⁺ (rearranged) + 2 e⁻", "eV": {"ωB97M-V": 8.92, "PBE0-D3(BJ)": 8.96, "r²SCAN-D4": 9.11, "B2GP-PLYP-D3(BJ)": 9.01, "CCSD(T)": 9.24}, "agreement": "They agree on its sign, and span 0.32 eV (4% of ωB97M-V's).", "of_which_eV": {"zero-point": 0.06, "spin–orbit": 0.0}, "dissociation_energy_of_V(NMe2)2⁺_into_these_in_ωB97M-V_eV": 2.83}, {"dissociative attachment": "e⁻ + V(NMe2)2 → V(NMe2)⁻ + NMe2", "eV": {"ωB97M-V": 2.51, "PBE0-D3(BJ)": 2.63, "r²SCAN-D4": 2.74, "B2GP-PLYP-D3(BJ)": 2.71, "CCSD(T)": 2.77}, "agreement": "They agree on its sign, and span 0.26 eV (10% of ωB97M-V's).", "of_which_eV": {"zero-point": -0.12, "spin–orbit": 0.0}, "dissociation_energy_of_V(NMe2)2⁻_into_these_in_ωB97M-V_eV": 2.82}, {"dissociative attachment": "e⁻ + V(NMe2)2 → V(NMe2) + NMe2⁻", "eV": {"ωB97M-V": 2.7, "PBE0-D3(BJ)": 2.67, "r²SCAN-D4": 2.71, "B2GP-PLYP-D3(BJ)": 2.81, "CCSD(T)": 2.99}, "agreement": "They agree on its sign, and span 0.32 eV (12% of ωB97M-V's).", "of_which_eV": {"zero-point": -0.17, "spin–orbit": 0.0}, "dissociation_energy_of_V(NMe2)2⁻_into_these_in_ωB97M-V_eV": 3.01}, {"ion pair": "e⁻ + V(NMe2)2 → V(NMe2)⁻ + NMe2⁺ (rearranged) + e⁻", "eV": {"ωB97M-V": 8.26, "PBE0-D3(BJ)": 8.52, "r²SCAN-D4": 8.73, "B2GP-PLYP-D3(BJ)": 8.44, "CCSD(T)": 8.5}, "agreement": "They agree on its sign, and span 0.47 eV (6% of ωB97M-V's).", "of_which_eV": {"zero-point": 0.03, "spin–orbit": 0.0}}]}], "notes": ["In ωB97M-V the lowest dissociative ionisation here is e⁻ + V(NMe2)2 → V(NMe2) + NMe2⁺ (rearranged) + 2 e⁻, at 8.92 eV. It's the lowest in the other methods too.", "Of the thresholds given, the lowest whose ion keeps its own bonds is e⁻ + V(NMe2)2 → V(NMe2)⁺ + NMe2 + 2 e⁻, at 9.24 eV.", "In ωB97M-V the lowest dissociative attachment here is e⁻ + V(NMe2)2 → V(NMe2)⁻ + NMe2, at 2.51 eV. Another is lower in r²SCAN-D4."]}, "structures": [{"species": "V(NMe2)2", "spin": "quartet", "⟨S²⟩_in_ωB97M-V": 3.77, "spins_relaxed": ["doublet", "quartet"], "starts_relaxed": {"by the learned potential": 38, "by DFT": 4}, "in_ωB97X-D3(BJ)": {"parts": [{"part": "V", "count": 1, "Hirshfeld_charge_e": 0.29, "Hirshfeld_spin": 2.91}, {"part": "NMe2", "count": 2, "distances_Å": {"V–N": 1.877}, "Hirshfeld_charge_e": -0.15, "Hirshfeld_spin": 0.05}], "angles_degrees": {"N–V–N": [141]}, "zero_point_energy_eV": 4.426, "atoms_Å": "V 0.000 0.000 0.000; C -2.340 -0.324 -1.142; N -1.383 0.758 -1.018; C -1.748 1.947 -1.742; H -2.476 -0.671 -2.186; H -3.338 -0.066 -0.733; H -1.992 -1.215 -0.566; H -1.850 1.759 -2.830; H -0.978 2.721 -1.604; H -2.714 2.363 -1.390; C 1.982 -0.272 1.681; N 1.848 0.141 0.297; C 3.078 0.585 -0.302; H 0.993 -0.602 2.083; H 2.666 -1.134 1.810; H 2.326 0.543 2.351; H 3.847 -0.215 -0.308; H 3.513 1.453 0.234; H 2.899 0.888 -1.345"}}, {"species": "V(NMe2)2⁺", "spin": "triplet", "⟨S²⟩_in_ωB97M-V": 2.09, "spins_relaxed": ["singlet", "triplet", "quintet"], "electronic_energies_of_other_low_spins_over_this_one_eV": {"singlet": {"ωB97M-V": 0.49, "PBE0-D3(BJ)": 0.52, "r²SCAN-D4": 0.54, "B2GP-PLYP-D3(BJ)": 0.49, "note": "This is a mixture of spins (⟨S²⟩ is 0.98 in ωB97M-V), so the pure singlet's gap may differ much. It's probably about twice as large."}}, "starts_relaxed": {"by the learned potential": 48, "by DFT": 7}, "in_ωB97X-D3(BJ)": {"parts": [{"part": "V", "count": 1, "Hirshfeld_charge_e": 0.62, "Hirshfeld_spin": 2.17}, {"part": "NMe2", "count": 2, "distances_Å": {"V–N": 1.785}, "Hirshfeld_charge_e": 0.19, "Hirshfeld_spin": -0.08}], "angles_degrees": {"N–V–N": [115]}, "zero_point_energy_eV": 4.475, "atoms_Å": "V 0.000 0.000 0.000; C -2.225 -0.421 -1.135; N -0.960 0.216 -1.490; C -0.859 0.729 -2.841; H -2.447 -1.291 -1.773; H -3.068 0.289 -1.171; H -2.184 -0.805 -0.084; H -0.991 -0.084 -3.574; H 0.128 1.187 -2.991; H -1.634 1.493 -3.021; C 2.274 -0.507 0.992; N 1.766 0.167 -0.199; C 2.762 0.667 -1.125; H 1.424 -0.871 1.624; H 2.874 -1.397 0.742; H 2.865 0.171 1.630; H 3.390 -0.159 -1.500; H 3.415 1.404 -0.627; H 2.267 1.153 -1.975"}}, {"species": "V(NMe2)2⁻", "spin": "quintet", "⟨S²⟩_in_ωB97M-V": 6.01, "spins_relaxed": ["singlet", "triplet", "quintet"], "electronic_energies_of_other_low_spins_over_this_one_eV": {"triplet": {"ωB97M-V": 0.01, "PBE0-D3(BJ)": 0.21, "r²SCAN-D4": 0.16, "B2GP-PLYP-D3(BJ)": 0.14, "note": "This is a mixture of spins (⟨S²⟩ is 2.56 in ωB97M-V), so the pure triplet's gap may differ much."}}, "starts_relaxed": {"by the learned potential": 48, "by DFT": 5}, "in_ωB97X-D3(BJ)": {"parts": [{"part": "V", "count": 1, "Hirshfeld_charge_e": -0.09, "Hirshfeld_spin": 3.73}, {"part": "NMe2", "count": 2, "distances_Å": {"V–N": 1.989}, "Hirshfeld_charge_e": -0.46, "Hirshfeld_spin": 0.14}], "angles_degrees": {"N–V–N": [138]}, "zero_point_energy_eV": 4.353, "atoms_Å": "V 0.000 0.000 0.000; C -1.729 0.404 -2.471; N -1.421 0.814 -1.128; C -2.154 2.000 -0.777; H -1.473 1.179 -3.237; H -2.813 0.176 -2.618; H -1.169 -0.510 -2.735; H -1.926 2.871 -1.442; H -1.918 2.310 0.256; H -3.262 1.858 -0.830; C 2.541 1.166 1.196; N 1.956 0.214 0.291; C 2.971 -0.432 -0.494; H 1.758 1.657 1.802; H 3.263 0.700 1.910; H 3.108 1.977 0.674; H 3.715 -0.986 0.129; H 3.566 0.281 -1.118; H 2.518 -1.166 -1.185"}}], "notes_on_the_results": {"doubts": ["ωB97M-V is 0.39 eV from CCSD(T) for e⁻ + V(NMe2)2 → V(NMe2)⁺ + NMe2 + 2 e⁻, so the main value is unsure.", "In the reference determinant of B2GP-PLYP-D3(BJ), V(NMe2)2⁺ is a mixture of spins (⟨S²⟩ is 2.20, against 2.00 for a pure triplet), which makes B2GP-PLYP-D3(BJ) less sure.", "The triplet of V(NMe2)2⁻ lies too close to its quintet to be sure of its spin.", "In the reference determinant of CCSD(T), V(NMe2)2⁺ at the neutral's structure is a mixture of spins (⟨S²⟩ is 2.20, against 2.00 for a pure triplet), which makes CCSD(T) and B2GP-PLYP-D3(BJ) less sure.", "In ωB97M-V, V(NMe2)2⁻ at the neutral's structure is a mixture of spins (⟨S²⟩ is 2.49, against 2.00 for a pure triplet), and no energy is corrected for that."]}, "run_times": ["search over shapes, conformers and spins, with the learned potential OrbMol-v2, 2 runs (10 to 19 atoms): 32 to 53 s each on 4 vCPUs (AMD EPYC).", "ωB97X-D3(BJ) relaxations of a neutral species, with its vibrations, and its single points in four functionals and with spin–orbit coupling, and its ions at that structure, its Hartree–Fock orbitals and its dipole in small fields, in PySCF (19 atoms): 2,237 s on 8 vCPUs (AMD EPYC).", "CCSD(T) in a quadruple-zeta basis, in PySCF, 6 runs (19 atoms): 6,600 to 14,822 s each on 32 vCPUs (AMD EPYC, Intel Xeon).", "search over the ions' shapes, conformers and spins, with the learned potential OrbMol-v2, 3 runs (9 to 19 atoms): 38 to 117 s each on 4 vCPUs (AMD EPYC).", "ωB97X-D3(BJ) relaxations of a cation, with its vibrations, and its single points in four functionals and with spin–orbit coupling, in PySCF (19 atoms): 2,951 s on 8 vCPUs (AMD EPYC).", "ωB97X-D3(BJ) relaxations of an anion, with its vibrations, and its single points in four functionals and with spin–orbit coupling, in PySCF (19 atoms): 2,137 s on 8 vCPUs (AMD EPYC).", "ωB97X-D3(BJ) relaxations of a neutral species, with its vibrations, and its single points in four functionals and with spin–orbit coupling, and its ions at that structure, its Hartree–Fock orbitals and its dipole in small fields, in PySCF, 2 runs (9 to 10 atoms): 333 to 1,230 s each on 4 vCPUs (AMD EPYC).", "CCSD(T) in a quadruple-zeta basis, in PySCF, 6 runs (10 atoms): 481 to 1,326 s each on 8 vCPUs (AMD EPYC).", "ωB97X-D3(BJ) relaxations of a cation, with its vibrations, and its single points in four functionals and with spin–orbit coupling, in PySCF, 3 runs (9 to 10 atoms): 185 to 894 s each on 4 vCPUs (AMD EPYC, Intel Xeon).", "ωB97X-D3(BJ) relaxations of an anion, with its vibrations, and its single points in four functionals and with spin–orbit coupling, in PySCF, 2 runs (9 to 10 atoms): 236 to 1,219 s each on 4 vCPUs (AMD EPYC).", "CCSD(T) in a quadruple-zeta basis, in PySCF, 3 runs (9 atoms): 47 to 250 s each on 4 vCPUs (AMD EPYC, Intel Xeon)."]}